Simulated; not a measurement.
{"material": "amorphous Al₁O₁.₂₉N₀.₁₄ on 3C-SiC", "family": "amorphous insulators on silicon, germanium and other cubic channels", "design": {"channel": "3C-SiC", "host": "Al", "guest": null, "share": 0.2, "nitrogen": 0.1}, "what": "one periodic stack of amorphous Al₁O₁.₂₉N₀.₁₄ and 3C-SiC(001), with two interfaces", "formula": "Al42C60N8O71Si70", "method": "A stack is periodic, with two abrupt interfaces on 3C-SiC(001), and has no native oxide, interlayer, hydrogen or fixed charge. Both of the channel's faces end in Si. The insulator has just enough extra anions to take the electrons of the faces' cut bonds. The insulator was melted and quenched between the faces by the learned potential PET-MAD, with every mass set to 25 u, under restraints that keep the channel whole, its back bonds free of anions, the anions apart and the film unpolarised. Then r²SCAN relaxed it for up to about eight steps at one k-point, with the channel's inner planes held, and lined up the two sides by the potentials at their atoms. The insulator's edges are medians over 6 cells of the glass alone, which PET-MAD quenched and r²SCAN relaxed. They are from PBE0 with 1/ε∞ of exact exchange, in one snapshot of PET-MAD's zero-point and 300 K vibrations. The channel's edges are HSE06's at r²SCAN's lattice, with the valence edge raised as spin–orbit coupling raises r²SCAN's. The code is our DFT code, but for the channel's lattice and spin–orbit shift and the glass's ε∞, which are VASP's.", "check_against_measurements": {"summary": "This method failed its check, against internal photoemission from one group on 12 channels and photoemission from seven groups on silicon. Between channels, a change in the insulator's conduction edge over the channel's valence edge was 0.68 eV off (root mean square), where 0.5 was allowed and predicting no change gives 0.70. A change of insulator was 0.69 eV off for electrons, against 0.64, and 0.87 for holes, against 0.92. Without silica, both were about twice as far off as predicting no change. Against internal photoemission, the conduction edges of insulators other than silica lay 0.5 eV too low on silicon, on average, and 0.5 eV too high on germanium. Barriers for holes were 0.7 eV too high on average, and Al₂O₃'s and HfO₂'s on silicon 0.9 to 2.3 eV too high. Nine of the alloy channels weren't compared, SiGe among them. The channel's gap, which the barrier for electrons subtracts, is unchecked, as are the density, the permittivity and the bonds.", "properties": {}}, "caveats": ["The potential feels no long-range field, and it sets where the ions near the interface end up, and so the interface's dipole. Melting eight pairs again in r²SCAN moved their mean barriers by up to 0.7 eV, and the standard errors leave that out.", "A stack has a gap if r²SCAN gives it over 0.3 eV at its one k-point. The others are averaged in, and the mean is unsound if they are the majority.", "By our own rule, a cell is partly crystallised if its cations' strongest Bragg peak is over half a perfect crystal's. Glassy ones have 0.15 to 0.4 of it, and some lie between.", "The hybrid's gaps of these glasses can miss those of real films by about 2 eV either way. Silica's is 9.9 eV against a measured 8.9 (Afanas'ev and Stesmans, 2000)."], "this_stack": {"electron_barrier_ev": 2.273, "hole_barrier_ev": 1.985, "r2scan_gap_at_one_k_point_ev": 2.396}, "mean_of_all_stacks": {"electron_barrier_ev": 2.34, "hole_barrier_ev": 1.918, "percent_with_a_gap": 100.0}, "partly_crystallised": false, "strongest_bragg_peak_of_the_cations": 0.214, "mean_atom_of_the_channel_faces": {"bonds_to_insulator_anions": 2.0, "bonds_to_insulator_cations": 0.0, "bonds_along_the_face": 0.0, "share_with_under_four_bonds": 0.0}, "largest_force_left_ev_angstrom": 0.064, "quench_ps": 13.8, "structure_from_learned_potential": {"lattice_angstrom": [[8.708, 4.354, 0.0], [-4.354, 8.708, 0.0], [0.0, 0.0, 29.095]], "sites_fractional": [["Si", 0.9798, 0.9922, 0.4434], ["Si", 0.2666, 0.0985, 0.4527], ["Si", 0.1859, 0.3951, 0.4449], ["Si", 0.4624, 0.5044, 0.4557], ["Si", 0.3939, 0.8013, 0.4503], ["Si", 0.6893, 0.896, 0.4472], ["Si", 0.6231, 0.2135, 0.4557], ["Si", 0.9079, 0.3023, 0.445], ["Si", 0.8277, 0.6022, 0.4484], ["Si", 0.1095, 0.7041, 0.4458], ["C", 0.2421, 0.2442, 0.4109], ["C", 0.3453, 0.9563, 0.4149], ["C", 0.4442, 0.6509, 0.4128], ["C", 0.549, 0.356, 0.4181], ["C", 0.6479, 0.0556, 0.4146], ["C", 0.7501, 0.7472, 0.4123], ["C", 0.8556, 0.4518, 0.4098], ["C", 0.9453, 0.1478, 0.4092], ["C", 0.0457, 0.849, 0.4088], ["C", 0.1491, 0.5501, 0.4094], ["Si", 0.0974, 0.1973, 0.3724], ["Si", 0.1995, 0.9018, 0.374], ["Si", 0.3, 0.5998, 0.3735], ["Si", 0.4001, 0.2985, 0.3763], ["Si", 0.4966, 0.0041, 0.376], ["Si", 0.5973, 0.6967, 0.3752], ["Si", 0.6977, 0.4031, 0.3759], ["Si", 0.7948, 0.1002, 0.3734], ["Si", 0.897, 0.7983, 0.3727], ["Si", 0.0014, 0.5009, 0.3722], ["C", 0.15, 0.05, 0.3367], ["C", 0.45, 0.15, 0.3367], ["C", 0.35, 0.45, 0.3367], ["C", 0.65, 0.55, 0.3367], ["C", 0.55, 0.85, 0.3367], ["C", 0.85, 0.95, 0.3367], ["C", 0.75, 0.25, 0.3367], ["C", 0.05, 0.35, 0.3367], ["C", 0.95, 0.65, 0.3367], ["C", 0.25, 0.75, 0.3367], ["Si", 0.0, 0.0, 0.2993], ["Si", 0.3, 0.1, 0.2993], ["Si", 0.2, 0.4, 0.2993], ["Si", 0.5, 0.5, 0.2993], ["Si", 0.4, 0.8, 0.2993], ["Si", 0.7, 0.9, 0.2993], ["Si", 0.6, 0.2, 0.2993], ["Si", 0.9, 0.3, 0.2993], ["Si", 0.8, 0.6, 0.2993], ["Si", 0.1, 0.7, 0.2993], ["C", 0.25, 0.25, 0.2619], ["C", 0.35, 0.95, 0.2619], ["C", 0.45, 0.65, 0.2619], ["C", 0.55, 0.35, 0.2619], ["C", 0.65, 0.05, 0.2619], ["C", 0.75, 0.75, 0.2619], ["C", 0.85, 0.45, 0.2619], ["C", 0.95, 0.15, 0.2619], ["C", 0.05, 0.85, 0.2619], ["C", 0.15, 0.55, 0.2619], ["Si", 0.1, 0.2, 0.2245], ["Si", 0.2, 0.9, 0.2245], ["Si", 0.3, 0.6, 0.2245], ["Si", 0.4, 0.3, 0.2245], ["Si", 0.5, 1.0, 0.2245], ["Si", 0.6, 0.7, 0.2245], ["Si", 0.7, 0.4, 0.2245], ["Si", 0.8, 0.1, 0.2245], ["Si", 0.9, 0.8, 0.2245], ["Si", 1.0, 0.5, 0.2245], ["C", 0.15, 0.05, 0.1871], ["C", 0.45, 0.15, 0.1871], ["C", 0.35, 0.45, 0.1871], ["C", 0.65, 0.55, 0.1871], ["C", 0.55, 0.85, 0.1871], ["C", 0.85, 0.95, 0.1871], ["C", 0.75, 0.25, 0.1871], ["C", 0.05, 0.35, 0.1871], ["C", 0.95, 0.65, 0.1871], ["C", 0.25, 0.75, 0.1871], ["Si", 0.0, 0.0, 0.1497], ["Si", 0.3, 0.1, 0.1497], ["Si", 0.2, 0.4, 0.1497], ["Si", 0.5, 0.5, 0.1497], ["Si", 0.4, 0.8, 0.1497], ["Si", 0.7, 0.9, 0.1497], ["Si", 0.6, 0.2, 0.1497], ["Si", 0.9, 0.3, 0.1497], ["Si", 0.8, 0.6, 0.1497], ["Si", 0.1, 0.7, 0.1497], ["C", 0.25, 0.25, 0.1122], ["C", 0.35, 0.95, 0.1122], ["C", 0.45, 0.65, 0.1122], ["C", 0.55, 0.35, 0.1122], ["C", 0.65, 0.05, 0.1122], ["C", 0.75, 0.75, 0.1122], ["C", 0.85, 0.45, 0.1122], ["C", 0.95, 0.15, 0.1122], ["C", 0.05, 0.85, 0.1122], ["C", 0.15, 0.55, 0.1122], ["Si", 0.1047, 0.2026, 0.0734], ["Si", 0.2005, 0.9038, 0.076], ["Si", 0.2974, 0.602, 0.0762], ["Si", 0.3986, 0.2982, 0.0726], ["Si", 0.5048, 0.0005, 0.0734], ["Si", 0.6019, 0.6983, 0.0766], ["Si", 0.6995, 0.3964, 0.0749], ["Si", 0.7971, 0.0993, 0.0739], ["Si", 0.9003, 0.8004, 0.0771], ["Si", 0.0022, 0.5005, 0.0752], ["C", 0.1555, 0.0523, 0.0364], ["C", 0.4566, 0.1484, 0.0324], ["C", 0.3437, 0.4557, 0.0364], ["C", 0.6515, 0.5487, 0.0397], ["C", 0.5566, 0.8445, 0.0383], ["C", 0.8536, 0.9467, 0.0398], ["C", 0.7471, 0.249, 0.0339], ["C", 0.0567, 0.3553, 0.0338], ["C", 0.9501, 0.6516, 0.0399], ["C", 0.2496, 0.7531, 0.0396], ["Si", 0.9981, 0.0081, 0.0028], ["Si", 0.3118, 0.0745, 0.9974], ["Si", 0.1953, 0.4367, 0.9954], ["Si", 0.4978, 0.5127, 0.0043], ["Si", 0.4054, 0.7921, 0.0037], ["Si", 0.7157, 0.871, 0.0025], ["Si", 0.5955, 0.2243, 0.9904], ["Si", 0.9023, 0.2993, 0.0007], ["Si", 0.8048, 0.588, 0.0036], ["Si", 0.0915, 0.7254, 0.0053], ["N", 0.2435, 0.7604, 0.479], ["Al", 0.8732, 0.9091, 0.5433], ["O", 0.5505, 0.8689, 0.8974], ["O", 0.7309, 0.8004, 0.6604], ["O", 0.0186, 0.7105, 0.6478], ["O", 0.8568, 0.5269, 0.5858], ["O", 0.0647, 0.8982, 0.8293], ["O", 0.1983, 0.6003, 0.5662], ["O", 0.9506, 0.0957, 0.5434], ["O", 0.6472, 0.4703, 0.6654], ["O", 0.1999, 0.9709, 0.5698], ["O", 0.4497, 0.6511, 0.976], ["O", 0.1655, 0.2458, 0.5794], ["Al", 0.1053, 0.3409, 0.8257], ["O", 0.1764, 0.67, 0.7928], ["Al", 0.2014, 0.7696, 0.8443], ["O", 0.0533, 0.4661, 0.8707], ["O", 0.9532, 0.153, 0.975], ["Al", 0.1408, 0.1166, 0.5377], ["O", 0.0808, 0.4673, 0.6309], ["O", 0.0475, 0.3455, 0.474], ["Al", 0.8804, 0.4883, 0.8484], ["O", 0.2911, 0.1646, 0.953], ["O", 0.5471, 0.8487, 0.4747], ["Al", 0.7041, 0.4635, 0.6056], ["Al", 0.5318, 0.6868, 0.7617], ["Al", 0.6685, 0.8441, 0.6028], ["Al", 0.4597, 0.7693, 0.862], ["O", 0.2335, 0.4106, 0.9402], ["O", 0.1636, 0.4331, 0.7202], ["O", 0.3531, 0.8758, 0.8245], ["Al", 0.4045, 0.5057, 0.8459], ["Al", 0.9003, 0.808, 0.681], ["O", 0.7516, 0.0009, 0.5855], ["Al", 0.4666, 0.4725, 0.6782], ["O", 0.8411, 0.9392, 0.477], ["O", 0.3788, 0.7794, 0.5657], ["Al", 0.3346, 0.2369, 0.8119], ["O", 0.9112, 0.5219, 0.7074], ["Al", 0.8104, 0.1687, 0.576], ["N", 0.0135, 0.7959, 0.5635], ["Al", 0.8072, 0.7395, 0.7782], ["O", 0.9615, 0.9678, 0.6555], ["Al", 0.1619, 0.5721, 0.9079], ["O", 0.1952, 0.9459, 0.752], ["O", 0.5156, 0.8898, 0.632], ["Al", 0.3741, 0.9544, 0.7681], ["Al", 0.6229, 0.2808, 0.8805], ["O", 0.4339, 0.5463, 0.7351], ["Al", 0.3663, 0.9382, 0.5984], ["O", 0.2819, 0.4276, 0.8046], ["Al", 0.5997, 0.9119, 0.687], ["O", 0.3192, 0.4333, 0.4742], ["O", 0.3566, 0.9251, 0.975], ["Al", 0.7503, 0.0014, 0.8229], ["O", 0.1997, 0.6786, 0.71], ["O", 0.6152, 0.1845, 0.935], ["O", 0.2963, 0.1519, 0.504], ["O", 0.8547, 0.4476, 0.9749], ["Al", 0.308, 0.2737, 0.9075], ["O", 0.422, 0.1198, 0.5952], ["O", 0.8174, 0.9326, 0.8764], ["O", 0.7609, 0.7262, 0.9754], ["Al", 0.3187, 0.2487, 0.6225], ["Al", 0.9398, 0.8094, 0.8653], ["O", 0.9351, 0.3775, 0.8016], ["Al", 0.0658, 0.036, 0.7884], ["O", 0.203, 0.2259, 0.8618], ["O", 0.1108, 0.0362, 0.4749], ["O", 0.9515, 0.2108, 0.7158], ["N", 0.3178, 0.6421, 0.879], ["O", 0.7426, 0.4079, 0.8725], ["Al", 0.8561, 0.1096, 0.6746], ["O", 0.5105, 0.6374, 0.82], ["O", 0.6807, 0.863, 0.7928], ["Al", 0.3405, 0.7573, 0.6783], ["O", 0.8842, 0.0925, 0.7946], ["Al", 0.746, 0.4828, 0.716], ["O", 0.6749, 0.2946, 0.5782], ["N", 0.9344, 0.8153, 0.7417], ["O", 0.4441, 0.1324, 0.7698], ["O", 0.7232, 0.7879, 0.5473], ["Al", 0.5614, 0.2037, 0.7214], ["Al", 0.3842, 0.5839, 0.5822], ["Al", 0.6611, 0.0021, 0.9075], ["O", 0.2522, 0.88, 0.6456], ["O", 0.5478, 0.1893, 0.5036], ["O", 0.4898, 0.5769, 0.5052], ["Al", 0.2574, 0.5426, 0.7558], ["O", 0.9702, 0.6572, 0.4731], ["Al", 0.0686, 0.5542, 0.6829], ["O", 0.6958, 0.6233, 0.7499], ["Al", 0.1114, 0.7851, 0.7508], ["O", 0.1317, 0.5922, 0.9727], ["O", 0.0759, 0.7302, 0.8926], ["Al", 0.0571, 0.2951, 0.6232], ["Al", 0.5036, 0.2469, 0.5586], ["O", 0.3831, 0.6038, 0.6467], ["O", 0.6515, 0.1171, 0.8544], ["O", 0.704, 0.9858, 0.9654], ["Al", 0.1323, 0.2556, 0.7205], ["O", 0.0448, 0.8634, 0.9762], ["N", 0.1591, 0.2013, 0.7801], ["Al", 0.0855, 0.8844, 0.6174], ["O", 0.8911, 0.226, 0.6274], ["O", 0.6962, 0.3229, 0.7457], ["Al", 0.6435, 0.6353, 0.5303], ["O", 0.7381, 0.5486, 0.4897], ["Al", 0.8568, 0.2526, 0.7662], ["Al", 0.0185, 0.6082, 0.59], ["O", 0.8661, 0.6681, 0.8323], ["O", 0.4068, 0.3831, 0.5893], ["O", 0.5831, 0.5879, 0.5852], ["N", 0.4458, 0.3277, 0.8652], ["N", 0.6803, 0.0768, 0.6972], ["O", 0.1799, 0.2181, 0.6632], ["N", 0.4617, 0.8339, 0.7255], ["Al", 0.2033, 0.7717, 0.5414], ["O", 0.7778, 0.2548, 0.4757], ["O", 0.4404, 0.2927, 0.6832], ["O", 0.5383, 0.3796, 0.9745]]}, "structure_after_r2scan": {"lattice_angstrom": [[8.708, 4.354, 0.0], [-4.354, 8.708, 0.0], [0.0, 0.0, 29.095]], "sites_fractional": [["Si", 0.9807, 0.9923, 0.4434], ["Si", 0.2678, 0.0982, 0.4527], ["Si", 0.1864, 0.3948, 0.4446], ["Si", 0.4638, 0.5035, 0.4551], ["Si", 0.3945, 0.8002, 0.4501], ["Si", 0.6905, 0.8955, 0.4468], ["Si", 0.6231, 0.2123, 0.4553], ["Si", 0.9079, 0.3023, 0.4448], ["Si", 0.8273, 0.6014, 0.448], ["Si", 0.1095, 0.7035, 0.4455], ["C", 0.2424, 0.2436, 0.4109], ["C", 0.3457, 0.9562, 0.4149], ["C", 0.445, 0.6501, 0.4125], ["C", 0.5492, 0.3553, 0.4179], ["C", 0.6487, 0.0549, 0.4144], ["C", 0.7506, 0.7469, 0.4121], ["C", 0.8558, 0.4514, 0.4095], ["C", 0.9459, 0.1476, 0.4092], ["C", 0.046, 0.8491, 0.4088], ["C", 0.1494, 0.5498, 0.4091], ["Si", 0.0978, 0.197, 0.3726], ["Si", 0.1995, 0.9021, 0.3742], ["Si", 0.3003, 0.5995, 0.3736], ["Si", 0.4, 0.2984, 0.3765], ["Si", 0.497, 0.0036, 0.3762], ["Si", 0.5976, 0.6968, 0.3752], ["Si", 0.6981, 0.4026, 0.3759], ["Si", 0.7953, 0.1004, 0.3735], ["Si", 0.8976, 0.7983, 0.3728], ["Si", 0.0015, 0.5011, 0.3723], ["C", 0.15, 0.05, 0.3367], ["C", 0.45, 0.15, 0.3367], ["C", 0.35, 0.45, 0.3367], ["C", 0.65, 0.55, 0.3367], ["C", 0.55, 0.85, 0.3367], ["C", 0.85, 0.95, 0.3367], ["C", 0.75, 0.25, 0.3367], ["C", 0.05, 0.35, 0.3367], ["C", 0.95, 0.65, 0.3367], ["C", 0.25, 0.75, 0.3367], ["Si", 0.0, 0.0, 0.2993], ["Si", 0.3, 0.1, 0.2993], ["Si", 0.2, 0.4, 0.2993], ["Si", 0.5, 0.5, 0.2993], ["Si", 0.4, 0.8, 0.2993], ["Si", 0.7, 0.9, 0.2993], ["Si", 0.6, 0.2, 0.2993], ["Si", 0.9, 0.3, 0.2993], ["Si", 0.8, 0.6, 0.2993], ["Si", 0.1, 0.7, 0.2993], ["C", 0.25, 0.25, 0.2619], ["C", 0.35, 0.95, 0.2619], ["C", 0.45, 0.65, 0.2619], ["C", 0.55, 0.35, 0.2619], ["C", 0.65, 0.05, 0.2619], ["C", 0.75, 0.75, 0.2619], ["C", 0.85, 0.45, 0.2619], ["C", 0.95, 0.15, 0.2619], ["C", 0.05, 0.85, 0.2619], ["C", 0.15, 0.55, 0.2619], ["Si", 0.1, 0.2, 0.2245], ["Si", 0.2, 0.9, 0.2245], ["Si", 0.3, 0.6, 0.2245], ["Si", 0.4, 0.3, 0.2245], ["Si", 0.5, 1.0, 0.2245], ["Si", 0.6, 0.7, 0.2245], ["Si", 0.7, 0.4, 0.2245], ["Si", 0.8, 0.1, 0.2245], ["Si", 0.9, 0.8, 0.2245], ["Si", 1.0, 0.5, 0.2245], ["C", 0.15, 0.05, 0.1871], ["C", 0.45, 0.15, 0.1871], ["C", 0.35, 0.45, 0.1871], ["C", 0.65, 0.55, 0.1871], ["C", 0.55, 0.85, 0.1871], ["C", 0.85, 0.95, 0.1871], ["C", 0.75, 0.25, 0.1871], ["C", 0.05, 0.35, 0.1871], ["C", 0.95, 0.65, 0.1871], ["C", 0.25, 0.75, 0.1871], ["Si", 0.0, 0.0, 0.1497], ["Si", 0.3, 0.1, 0.1497], ["Si", 0.2, 0.4, 0.1497], ["Si", 0.5, 0.5, 0.1497], ["Si", 0.4, 0.8, 0.1497], ["Si", 0.7, 0.9, 0.1497], ["Si", 0.6, 0.2, 0.1497], ["Si", 0.9, 0.3, 0.1497], ["Si", 0.8, 0.6, 0.1497], ["Si", 0.1, 0.7, 0.1497], ["C", 0.25, 0.25, 0.1122], ["C", 0.35, 0.95, 0.1122], ["C", 0.45, 0.65, 0.1122], ["C", 0.55, 0.35, 0.1122], ["C", 0.65, 0.05, 0.1122], ["C", 0.75, 0.75, 0.1122], ["C", 0.85, 0.45, 0.1122], ["C", 0.95, 0.15, 0.1122], ["C", 0.05, 0.85, 0.1122], ["C", 0.15, 0.55, 0.1122], ["Si", 0.1045, 0.2019, 0.0733], ["Si", 0.2007, 0.9029, 0.0757], ["Si", 0.2974, 0.6015, 0.0759], ["Si", 0.3989, 0.298, 0.0726], ["Si", 0.5049, 0.0, 0.0733], ["Si", 0.6021, 0.6982, 0.0764], ["Si", 0.6994, 0.3961, 0.0747], ["Si", 0.7972, 0.0986, 0.0737], ["Si", 0.9004, 0.8, 0.0769], ["Si", 0.0025, 0.5002, 0.075], ["C", 0.1552, 0.0514, 0.0365], ["C", 0.4563, 0.1482, 0.0326], ["C", 0.3441, 0.455, 0.0365], ["C", 0.6515, 0.5483, 0.0397], ["C", 0.5569, 0.8443, 0.0382], ["C", 0.8534, 0.946, 0.0397], ["C", 0.7467, 0.2483, 0.034], ["C", 0.057, 0.3547, 0.0338], ["C", 0.9503, 0.651, 0.0399], ["C", 0.2495, 0.7521, 0.0395], ["Si", 0.9981, 0.0068, 0.0027], ["Si", 0.3113, 0.0739, 0.9978], ["Si", 0.1962, 0.4345, 0.9955], ["Si", 0.4982, 0.5119, 0.0043], ["Si", 0.4055, 0.7916, 0.0038], ["Si", 0.7161, 0.8703, 0.0022], ["Si", 0.5948, 0.2234, 0.9909], ["Si", 0.9021, 0.2986, 0.0008], ["Si", 0.8047, 0.5876, 0.0038], ["Si", 0.0919, 0.7237, 0.0051], ["N", 0.2443, 0.7581, 0.4786], ["Al", 0.8756, 0.9032, 0.5438], ["O", 0.549, 0.8659, 0.8968], ["O", 0.7328, 0.7939, 0.66], ["O", 0.02, 0.7034, 0.6476], ["O", 0.8616, 0.5163, 0.5857], ["O", 0.0654, 0.8911, 0.8291], ["O", 0.2016, 0.595, 0.5662], ["O", 0.9536, 0.0891, 0.544], ["O", 0.6487, 0.4632, 0.665], ["O", 0.2037, 0.9617, 0.569], ["O", 0.45, 0.6505, 0.9763], ["O", 0.1683, 0.2371, 0.5804], ["Al", 0.1051, 0.3342, 0.8262], ["O", 0.1792, 0.6641, 0.7928], ["Al", 0.2023, 0.7631, 0.8445], ["O", 0.0539, 0.4601, 0.8711], ["O", 0.953, 0.1522, 0.9754], ["Al", 0.144, 0.1096, 0.5382], ["O", 0.0866, 0.4608, 0.6312], ["O", 0.0478, 0.3457, 0.4734], ["Al", 0.8813, 0.4821, 0.8488], ["O", 0.289, 0.1626, 0.9533], ["O", 0.5481, 0.8482, 0.4739], ["Al", 0.7074, 0.456, 0.6054], ["Al", 0.5321, 0.678, 0.7614], ["Al", 0.6702, 0.8404, 0.6029], ["Al", 0.4605, 0.7632, 0.8618], ["O", 0.2347, 0.408, 0.9404], ["O", 0.164, 0.426, 0.7208], ["O", 0.3538, 0.8693, 0.8244], ["Al", 0.4048, 0.4998, 0.8461], ["Al", 0.9017, 0.8012, 0.6807], ["O", 0.7531, 0.996, 0.5856], ["Al", 0.468, 0.4654, 0.6777], ["O", 0.8416, 0.9383, 0.4769], ["O", 0.3832, 0.7727, 0.5655], ["Al", 0.3347, 0.2314, 0.8125], ["O", 0.9122, 0.5107, 0.7067], ["Al", 0.8138, 0.1629, 0.5764], ["N", 0.0157, 0.7887, 0.5638], ["Al", 0.8081, 0.7325, 0.7781], ["O", 0.9632, 0.9611, 0.6557], ["Al", 0.1627, 0.5674, 0.9082], ["O", 0.1962, 0.9397, 0.7523], ["O", 0.517, 0.8834, 0.6324], ["Al", 0.375, 0.9478, 0.7682], ["Al", 0.623, 0.2765, 0.8811], ["O", 0.4345, 0.5384, 0.7346], ["Al", 0.3688, 0.931, 0.5984], ["O", 0.283, 0.4217, 0.8048], ["Al", 0.6016, 0.9048, 0.6874], ["O", 0.3204, 0.4323, 0.4734], ["O", 0.3572, 0.925, 0.9753], ["Al", 0.7523, 0.9963, 0.8233], ["O", 0.2006, 0.6717, 0.71], ["O", 0.6127, 0.181, 0.9355], ["O", 0.298, 0.1489, 0.5043], ["O", 0.8545, 0.4468, 0.9753], ["Al", 0.3084, 0.2698, 0.9078], ["O", 0.4237, 0.1126, 0.5954], ["O", 0.8189, 0.9271, 0.8766], ["O", 0.7607, 0.7248, 0.9754], ["Al", 0.3218, 0.2417, 0.6234], ["Al", 0.9405, 0.8032, 0.8654], ["O", 0.9351, 0.3706, 0.8022], ["Al", 0.0685, 0.0309, 0.7891], ["O", 0.2035, 0.2207, 0.8624], ["O", 0.112, 0.0355, 0.4748], ["O", 0.9527, 0.2034, 0.7164], ["N", 0.3188, 0.6372, 0.8791], ["O", 0.743, 0.4032, 0.8733], ["Al", 0.8578, 0.103, 0.675], ["O", 0.5112, 0.6305, 0.8198], ["O", 0.6844, 0.8578, 0.793], ["Al", 0.3417, 0.7503, 0.6784], ["O", 0.8862, 0.087, 0.7951], ["Al", 0.7469, 0.4761, 0.7157], ["O", 0.677, 0.2872, 0.5782], ["N", 0.9358, 0.8054, 0.7412], ["O", 0.4444, 0.1266, 0.7697], ["O", 0.724, 0.7828, 0.5477], ["Al", 0.5633, 0.197, 0.7214], ["Al", 0.3865, 0.5773, 0.5821], ["Al", 0.6607, 0.9979, 0.9074], ["O", 0.2536, 0.8731, 0.6455], ["O", 0.5482, 0.1863, 0.5032], ["O", 0.4903, 0.5749, 0.5048], ["Al", 0.2585, 0.5356, 0.7559], ["O", 0.9698, 0.6566, 0.4723], ["Al", 0.0699, 0.5472, 0.6832], ["O", 0.6968, 0.6173, 0.7494], ["Al", 0.1126, 0.7789, 0.7511], ["O", 0.1322, 0.5899, 0.9727], ["O", 0.076, 0.7242, 0.8927], ["Al", 0.0602, 0.2885, 0.6239], ["Al", 0.5049, 0.24, 0.5587], ["O", 0.386, 0.5982, 0.6465], ["O", 0.654, 0.1129, 0.8548], ["O", 0.7074, 0.9826, 0.9644], ["Al", 0.1336, 0.2487, 0.7212], ["O", 0.0451, 0.862, 0.9763], ["N", 0.1608, 0.1953, 0.7808], ["Al", 0.0872, 0.8766, 0.6175], ["O", 0.8938, 0.2198, 0.6279], ["O", 0.6968, 0.3171, 0.7458], ["Al", 0.6434, 0.6311, 0.5303], ["O", 0.738, 0.5474, 0.4893], ["Al", 0.8573, 0.2463, 0.7664], ["Al", 0.0219, 0.601, 0.5902], ["O", 0.8668, 0.6613, 0.8324], ["O", 0.4083, 0.3756, 0.5896], ["O", 0.5855, 0.5781, 0.5847], ["N", 0.4462, 0.3219, 0.8651], ["N", 0.682, 0.0702, 0.6973], ["O", 0.1825, 0.2109, 0.664], ["N", 0.4623, 0.8261, 0.7255], ["Al", 0.2065, 0.7666, 0.5415], ["O", 0.7776, 0.2546, 0.4751], ["O", 0.4427, 0.2854, 0.6827], ["O", 0.5387, 0.3787, 0.9744]]}, "definitions": "The barrier for holes is the channel's valence edge less the insulator's, and that for electrons is the insulator's conduction edge less the channel's. By our own rule, the glass's valence edge passes over one filled level for every 20 anions, which in oxides usually puts it 0.2 to 0.7 eV under the highest, and with nitrogen can put it further. Its conduction edge passes over up to as many empty levels that are spread over fewer than ten atoms.", "run_times": ["r²SCAN and HSE06 on the channel's crystal in our DFT code (8 atoms): 9 s on 16 vCPUs (AMD EPYC).", "melt, quench and vibrations of the glass with PET-MAD, 6 runs (124 atoms): 1,336 to 3,092 s each on 4 vCPUs (AMD EPYC, Intel Xeon).", "r²SCAN relaxation of the glass in our DFT code, 6 runs (124 atoms): 96 to 401 s each on 16 vCPUs (AMD EPYC, Intel Xeon).", "levels of the glass in our DFT code, once with HSE06 and twice with dielectric-dependent PBE0, 6 runs (124 atoms): 102 to 258 s each on 16 vCPUs (AMD EPYC, Intel Xeon).", "melt and quench of the insulator on the channel with PET-MAD, 10 runs (251 atoms): 717 to 2,773 s each on 16 vCPUs (AMD EPYC, Intel Xeon).", "r²SCAN relaxation of the stack in our DFT code, 10 runs (251 atoms): 54 to 214 s each on 16 vCPUs (AMD EPYC, Intel Xeon)."]}